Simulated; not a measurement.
{"property": "adsorption energy", "adsorbate": "Ta(NtBu)(NEt2)3", "adsorbate_name": "(tert-butylimido)tris(diethylamido)tantalum", "adsorbate_formula": "C16H39N4Ta", "surface": "bare rutile SnO₂(110)", "series": ["Adsorption of Ta(NtBu)(NEt2)3 on bare oxides, changing the oxide", "Adsorption of Ta(NtBu)(NEt2)3 on rutile SnO₂(110), changing how the surface is ended"], "definition": "The energy of the slab with one adsorbate, less those of the relaxed clean slab and the free adsorbate, so that a negative one means binding. It has no zero-point, thermal or spin–orbit term.", "method": "Plane-wave PAW DFT, with a dipole correction and Gaussian smearing of 0.01 eV, extrapolated to none. r²SCAN+rVV10 relaxed the slabs at a cutoff of 570 eV with the Γ point. rev-vdW-DF2, RPBE-D3 and HSE06-D3 are self-consistent single points on those structures, at 510 eV. D3 is the dftd3 library's, with zero damping for RPBE and Becke–Johnson damping for HSE06. The free adsorbate is in a box, at Γ, relaxed from a conformer that the learned potential OrbMol chose. The DFT code's cutoffs are the middle of a smooth edge, and its single points have its search for lower electronic states. Its runs with the adsorbate are spin-polarised, with a free moment. This state may have a partly filled band, so it and the clean slab also had single points with a Γ-centred 3×3 mesh. Those raise its energy in r²SCAN+rVV10 by 0.29 eV (9% of the first value), and give the values here. The structures were relaxed on the first mesh, from which the levels, moments and other properties come too. The lowest few structures were ranked again on the denser mesh, which gives the other relaxed structures' energies.", "slab": "The slab was cut from the bulk crystal, with 4 trilayers, of which the lowest 2 are held. Its back is bare and relaxed. Its pattern was then repeated in a wider cell. Its cell has 128 O and 64 Sn, and one adsorbate on one side, which is 0.58 per nm².", "search": "The learned potential PET-MAD with D3 and another learned potential proposed poses from 240 starts and 48 further moves. DFT took a few steps in 10 trials, and went on to relax 3. The search was for the whole molecule, and didn't look for its reactions, whose products may lie much lower. Starts were put in contact, so a barrier may lie between the gas and a structure here.", "known_errors": "Against 25 measured energies of small molecules on bare MgO, TiO₂ and ZnO, r²SCAN+rVV10 passed our check. It missed them by 0.12 eV on average (20% of their mean), always binding too strongly, and changes between like cases by 0.08 eV (23%). The other methods' errors in the energies were 9% in rev-vdW-DF2, 17% in RPBE-D3, 24% in HSE06-D3 and 19% in ωB97M-V. None of those adsorbates had Ta, so this case counts as unchecked. In 76 adsorptions of molecules on silicon and, less often, its oxide and nitride, mostly weak ones, the mean differences from our values corrected to CCSD(T) were 8% (0.05 eV) for r²SCAN+rVV10, 10% for rev-vdW-DF2, 12% for ωB97M-V, 15% for RPBE-D3 and 17% for HSE06-D3. In 70 random cases, two searches that were at least as thorough as this one differed by over 0.05 eV in five (by up to 1.2 eV, or about 50%), and in a sixth only one of them found a minimum with the molecule whole. So a lower structure is missed in a few per cent or more. In 25 cases, 1.3 to 2 times the area moved the energy by 0.02 eV on average (1%), and 0.19 at most. In 27 cases on nine crystalline faces, a slab half as thick again moved it by 0.01 eV on average (1%) and 0.08 at most, but on rutile TiO₂(110) the thickness moved it by up to 0.3 eV (12%).", "notes": ["Binding on this face changes with the number of layers. On the bare slab, split water is bound about 0.1 eV (6%) more weakly than with five or six."], "doubts": ["Some of these results are doubtful; see the notes after them."], "adsorption_energy_eV": {"r²SCAN+rVV10": -3.1, "rev-vdW-DF2": -2.78, "RPBE-D3": -2.49, "HSE06-D3": null}, "why_null": {"HSE06-D3": "It was run only on the first mesh, which is too coarse for this state."}, "agreement": "The 3 functionals agree on the sign. They span 0.61 eV, or 20% of r²SCAN+rVV10's value.", "energy_from_the_free_adsorbate_on_the_first_mesh_which_is_too_coarse_eV": {"r²SCAN+rVV10": -3.39, "rev-vdW-DF2": -3.09, "RPBE-D3": -2.78, "HSE06-D3": -3.09}, "log10_of_the_desorption_rate_per_s": {"about": "Only an estimate, which takes the binding energy for the barrier. Its prefactor of 1e16 per second is assumed, and could be off by two or three powers of ten. Each 0.1 eV of error in the energy is about another, and r²SCAN+rVV10 mostly binds too strongly, so the true rate is probably higher, and may lie outside the range. A reaction may come first.", "150 °C": {"r²SCAN+rVV10": -21, "range_over_the_functionals": [-21, -14]}, "300 °C": {"r²SCAN+rVV10": -11, "range_over_the_functionals": [-11, -6]}}, "in_r²SCAN+rVV10": {"geometry": {"about": "A bond here is a distance within 0.4 Å of the sum of two covalent radii, or 0.3 Å with H.", "binding": "Its Ta is bonded to 2 O of the surface.", "bonds_to_the_surface": {"adsorbate Ta (which had bonds to 4 N) to surface O (which had bonds to 2 Sn)": {"ang": [2.11, 2.39], "bond_index_ICOBI": [0.57, 0.26]}}, "height_of_its_lowest_C_over_the_outermost_O_ang": 1.41, "its_most_changed_bonds_free_and_adsorbed_ang": {"Ta–N": [[2.0, 2.176], [2.015, 2.168], [1.984, 2.124], [1.782, 1.778]], "C–H": [[1.101, 1.188], [1.099, 1.13], [1.1, 1.117], [1.101, 1.087]], "C–N": [[1.459, 1.399], [1.46, 1.439], [1.458, 1.442], [1.434, 1.443]]}, "largest_move_in_the_slab_but_for_H_ang": {"Sn": 0.27}, "shortest_distance_to_its_periodic_images_ang": 4.18}, "parts_of_the_energy_on_the_first_mesh_eV": {"straining_the_slab": 1.23, "straining_the_adsorbate": 3.67, "between_its_periodic_images_without_the_slab": -0.03, "joining_the_two_in_those_shapes": -8.26}, "rVV10's_term_within_the_whole_eV": -1.43, "bader_charges_e": {"net_on_the_adsorbate's_atoms": 1.09, "at_its_closest_bonds_before_and_after": {"adsorbate Ta (which had bonds to 4 N)": [2.5, 2.65], "surface O (which had bonds to 2 Sn)": [-1.22, -1.31]}}, "dipole_of_the_free_adsorbate_debye": 1.63, "shift_of_the_vacuum_level_on_adsorption_eV": -2.19, "moments_muB": {"free_adsorbate": 0.0, "clean_slab": 0.0, "slab_with_the_adsorbate": 2.0, "of_which_on_the_adsorbate_by_hirshfeld": 1.09, "largest_on_an_atom_of_the_slab": {"Sn": 0.03}}, "other_relaxed_structures": [{"binding": "Its Ta is bonded to 2 O of the surface; 1 of its H is bonded to 1 Sn of the surface.", "closest_bonds": ["adsorbate Ta (which had bonds to 4 N) to surface O (which had bonds to 2 Sn), 2.07 Å", "adsorbate Ta (which had bonds to 4 N) to surface O (which had bonds to 2 Sn), 2.56 Å"], "energy_from_the_same_zero_eV": -2.93}, {"binding": "Its Ta is bonded to 1 O of the surface; 1 of its N is bonded to 1 Sn of the surface.", "closest_bonds": ["adsorbate Ta (which had bonds to 4 N) to surface O (which had bonds to 2 Sn), 2.20 Å", "adsorbate N (which had bonds to 2 C and 1 Ta) to surface Sn (which had bonds to 5 O), 2.24 Å"], "moment_muB": 0.0, "energy_from_the_same_zero_eV": -2.84}], "structure": {"about": "In Å, from the slab's nearest atom, with z along the outward normal.", "cell_ang": [[14.447, 0.0, 0.0], [-6.233, 11.884, 0.0], [0.0, 0.0, 37.0]], "adsorbate": ["Ta 0.31 -3.63 3.28", "C 3.95 -2.91 4.62", "C 2.60 -2.50 5.22", "C 2.49 -3.02 6.66", "C 2.54 -0.96 5.25", "N 1.52 -3.02 4.43", "H 4.08 -4.00 4.66", "H 4.77 -2.46 5.20", "H 4.04 -2.57 3.59", "H 3.31 -2.64 7.27", "H 2.53 -4.11 6.69", "H 1.55 -2.70 7.12", "H 1.57 -0.61 5.60", "H 2.74 -0.56 4.26", "H 3.31 -0.57 5.93", "C 3.30 -6.23 3.14", "C 2.15 -6.03 4.13", "N 0.92 -5.66 3.45", "C 0.18 -6.80 2.97", "C -0.01 -7.99 3.91", "H 3.44 -5.30 2.57", "H 3.13 -7.09 2.49", "H 4.24 -6.44 3.65", "H 2.41 -5.22 4.81", "H 2.02 -6.94 4.72", "H 0.75 -7.24 2.10", "H -0.77 -6.45 2.58", "H 0.91 -8.57 4.04", "H -0.75 -8.67 3.48", "H -0.37 -7.65 4.89", "C -2.92 -6.26 4.57", "C -2.55 -4.79 4.38", "N -1.18 -4.41 4.66", "C -0.82 -4.53 6.07", "C -1.20 -3.26 6.84", "H -3.99 -6.36 4.37", "H -2.72 -6.61 5.58", "H -2.41 -6.89 3.86", "H -3.20 -4.19 5.04", "H -2.79 -4.51 3.35", "H -1.32 -5.39 6.52", "H 0.25 -4.68 6.13", "H -2.28 -3.12 6.87", "H -0.85 -3.34 7.87", "H -0.75 -2.39 6.37", "C -3.22 -1.39 4.12", "C -2.30 -1.74 2.95", "N -0.89 -1.82 3.20", "C -0.20 -0.61 3.13", "C -0.76 0.66 3.75", "H -4.26 -1.50 3.82", "H -3.08 -0.37 4.46", "H -3.03 -2.06 4.96", "H -2.50 -0.94 2.20", "H -2.63 -2.70 2.53", "H 0.85 -0.76 3.40", "H -0.08 -0.30 1.99", "H -0.08 1.49 3.56", "H -1.73 0.94 3.33", "H -0.86 0.52 4.83"], "nearest_atoms_of_the_slab": ["Sn 0.00 0.00 0.00", "O 1.38 -3.06 1.55", "Sn 0.29 -7.44 -0.04", "O 4.37 -1.50 1.56", "O -1.14 -4.40 1.54", "Sn -2.85 -1.49 -0.06", "O -2.02 0.35 0.18", "O 2.30 -7.80 0.20", "O -1.71 -7.05 0.27", "O -3.65 -3.36 0.26", "O 4.68 -8.93 1.51", "O 3.92 -4.09 0.30", "O -0.85 -1.90 0.06", "O -4.09 -5.93 1.57", "O 1.12 -5.56 0.12", "Sn 3.13 -5.96 -0.06", "O 2.03 -0.40 0.24", "O 0.88 1.85 0.23", "O 5.12 -6.30 0.24", "O -0.57 -9.28 0.26", "O -4.84 -1.15 0.26", "Sn -2.70 -5.21 0.36", "O -4.38 1.49 1.53", "Sn 0.12 -3.73 0.08", "Sn 3.26 -9.67 0.31", "Sn 2.98 -2.23 0.35", "Sn 5.95 -4.46 -0.04", "O -0.99 -11.89 1.55"]}}, "orbital_levels_from_the_vacuum_eV": {"about": "A thin slab's edges differ from a thick crystal's, and may be those of either face. An empty level within 1.2 eV of the vacuum is left out.", "r²SCAN+rVV10": {"clean_slab_over_the_whole_zone": {"highest_filled": -7.84, "lowest_empty": -6.4}, "free_adsorbate": {"highest_filled": -4.75}, "with_the_adsorbate_on_the_mesh": {"highest_filled": -4.46, "lowest_empty": -4.4, "shares_of_those_on_the_adsorbate": [0.07, 0.11]}}, "HSE06": {"clean_slab_over_the_whole_zone": {"highest_filled": -8.65, "lowest_empty": -6.23}, "free_adsorbate": {"highest_filled": -5.36}, "with_the_adsorbate_on_the_mesh": {"highest_filled": -4.45, "lowest_empty": -4.31, "shares_of_those_on_the_adsorbate": [0.06, 0.06]}}}, "notes_on_the_results": {"doubts": ["In HSE06, the DFT code gave the warning gap_may_close for the slab with the adsorbate.", "With the adsorbate the slab has little or no gap in r²SCAN+rVV10, so the energy may depend more than usual on the cell, the mesh and the functional."]}, "runs_below": "They are those on the slab with its adsorbate, and any that ran out of memory. The references' had like inputs, and are left out with their warnings. The first steps were stopped after six on purpose, which the DFT code can call a failure.", "run_times": ["relaxations with a learned potential, and not DFT (252 atoms): 116 s on one shared H100.", "search for poses with the learned potential PET-MAD-S 1.6.0 and D3 (252 atoms): 5,112 s on 16 vCPUs (AMD EPYC).", "r²SCAN+rVV10 first steps from several poses in the DFT code, 3 runs (252 atoms): 1,424 to 2,790 s each on 8 vCPUs (AMD EPYC, Intel Xeon).", "r²SCAN+rVV10 relaxation, 3 runs (252 atoms): 1,194 to 1,872 s each on 8 vCPUs (Intel Xeon).", "r²SCAN+rVV10 single point, 5 runs (252 atoms): 710 to 2,688 s each on 16 vCPUs (AMD EPYC, Intel Xeon).", "r²SCAN+rVV10 relaxation, 2 runs (252 atoms): 657 to 2,167 s each on 16 vCPUs (AMD EPYC, Intel Xeon).", "rev-vdW-DF2 and RPBE single points (252 atoms): 1,938 s on 16 vCPUs (Intel Xeon).", "run in the DFT code that needed more memory: 2,386 s on 16 vCPUs (Intel Xeon).", "HSE06 single point (252 atoms): 2,549 s on 32 vCPUs (AMD EPYC).", "run in the DFT code that needed more memory: 2,641 s on 8 vCPUs (Intel Xeon).", "r²SCAN+rVV10 single point, 2 runs (252 atoms): 777 to 1,399 s each on 60 vCPUs (AMD EPYC).", "rev-vdW-DF2 single point (252 atoms): 622 s on 60 vCPUs (AMD EPYC).", "RPBE single point (252 atoms): 718 s on 60 vCPUs (AMD EPYC).", "r²SCAN+rVV10 single point (252 atoms): 443 s on 32 vCPUs (AMD EPYC)."]}